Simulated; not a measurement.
{"formula": "MgZnO2", "space_group": "P3m1", "property": "refractive index and optical absorption", "method": {"name": "r²SCAN by independent particles, moved to HSE06's gap, without excitons, local fields, phonons or spin–orbit coupling", "program": "dft", "known_error": "In our tests on 54 crystals with direct gaps over 1.2 eV, it missed the refractive index measured below the gap by 3% on average, while Abbe numbers were about a quarter too high, and absorption near the edge was often only half the measured."}, "notes": ["The onsets share the error of HSE06's gap. In our tests on 31 oxides and halides of Zn, Cd, Ga, In, Ge, Sn or Sb, HSE06's gap was nearly always narrower than the measured one, by 0.55 eV on average.", "The remaining notes are on the crystal's structure and ground state.", "The gap of an oxide of Zn, Cd, In or tetravalent Sn in r²SCAN is often half the real one."], "values": {"refractive_index_at_long_wavelengths": 1.77, "electronic_permittivity": 3.14, "refractive_index_at_589_nm": 1.81, "birefringence_at_long_wavelengths": 0.001, "birefringence_at_589_nm": 0.003, "abbe_number": 26, "onset_of_direct_absorption_at_1_per_μm_eV": 3.56, "onset_above_band_gap_eV": 0.02, "onset_of_direct_absorption_at_10_per_μm_eV": 4.43, "direct_absorption_at_589_nm_per_μm": 0, "efficiency_of_an_ideal_solar_cell_0.5_μm_thick_by_direct_absorption_percent": 1.0}, "structure": {"cell": {"a": 3.261, "c": 5.127}, "sites": [["Mg", "1a", 0, 0, 0], ["Zn", "1b", "1/3", "2/3", 0.4939], ["O", "1a", 0, 0, 0.6129], ["O", "1b", "1/3", "2/3", 0.1077]], "relaxed_in": "r²SCAN", "starting_structure": "a calculated one from the Materials Project"}, "ground_state": {"method": "r²SCAN", "program": "dft", "energy_above_hull_meV_per_atom": 53, "magnetic_order": "none"}, "notes_on_the_results": {"notes": ["Every transition is moved up by 1.23 eV, which makes the least direct gap 3.54 eV, as in HSE06. That is also its band gap.", "The transition across r²SCAN's least direct gap, at Γ, is allowed: its Kane energy 2|p|²/m is 3.3 eV, as a mean over polarisations (5.0 across c and 0.00 along c). That is summed over the 2 transitions within about 0.03 eV of the lowest.", "Some polarisation reaches 1 per μm at 3.54 eV, and at 3.79 eV all of them do, a spread of 0.25 eV. By axis, it is first reached at 3.54 eV across c and 3.79 eV along c.", "Up to 11 eV, the mean ε₂, smoothed, has a peak of 2.8 at 9.1 eV."]}, "run_times": {"this_property": ["HSE06 single point (4 atoms, 240 k-points): 6 s on 16 vCPUs (AMD EPYC).", "r²SCAN single point with independent-particle optics, 2 runs (4 atoms, 450 k-points): 4 s (1 k-point for the optics, 7 empty bands) and 30 s (12 empty bands) on 4 vCPUs (AMD EPYC).", "Together these used 3.9 vCPU-minutes."]}}